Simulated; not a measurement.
{"formula": "EuAl2Ge2", "space_group": "P-3m1", "property": "plasma frequency and Fermi velocity", "method": {"name": "r²SCAN", "program": "The DFT code and BoltzTraP2 26.3.1", "known_error": "In our tests on 28 metals, its plasma frequencies missed the measured ones by 13% in the median and were mostly too high, most of all in the magnets Fe and FeSn, at 1.7 and 2.6 times the measured."}, "notes": ["BoltzTraP2 interpolated the bands from 214 irreducible k-points. The sums over the Fermi surface are at 300 K, without spin–orbit coupling. The plasma frequency is Drude's, unscreened. All electrons are taken to have one mean free path λ, which isn't calculated. Correlations that make electrons heavier are left out.", "These are the figures of the magnetic order that is given, and can change much with that order.", "The remaining notes are on the crystal's structure and ground state.", "r²SCAN puts Eu's filled 4f levels too high, which narrows the gap of a compound of divalent Eu or closes it, and its volume can be 5% too small.", "r²SCAN can choose the wrong magnetic order in a metal."], "caution": "The crystal's structure or ground state is in some doubt; see the notes after the results.", "structure": {"cell": {"a": 4.217, "c": 7.186}, "sites": [["Eu", "1a", 0, 0, 0], ["Al", "2d", "1/3", "2/3", 0.3709], ["Ge", "2d", "1/3", "2/3", 0.7339]], "relaxed_in": "r²SCAN", "starting_structure": "a measured one from the Crystallography Open Database"}, "values": {"plasma_frequency_eV": 2.17, "rms_fermi_velocity_1e5_m_per_s": 3.99, "resistivity_times_mean_free_path_1e-16_ohm_m2": 47.8, "lowest_plasma_frequency_eV": 1.34, "highest_plasma_frequency_eV": 2.48, "resistivity_times_mean_free_path_along_best_axis_1e-16_ohm_m2": 39.0, "resistivity_times_mean_free_path_along_worst_axis_1e-16_ohm_m2": 86.5, "spin_polarisation_of_current_percent": 52}, "ground_state": {"method": "r²SCAN", "program": "dft", "energy_above_hull_meV_per_atom": 0, "magnetic_order": "ferromagnetic", "kind_of_order_is_decided_in_this_method": false}, "notes_on_the_results": {"notes": ["The plasma frequency is 2.48 eV in the ab plane and 1.34 along c, with a root mean square of 2.17.", "The resistivity times λ is 39.0 × 10⁻¹⁶ Ω m² in the ab plane and 86.5 along c, with a harmonic mean of 47.8.", "The mean plasma frequency is 1.89 eV for the majority spin and 1.06 eV for the minority spin, which add in squares. In these sums the two spins have 0.21 and 0.04 states per eV and atom, with root-mean-square velocities of 3.76 and 5.19 × 10⁵ m/s. With one relaxation time, the current's spin polarisation is 52%, in favour of the majority spin.", "The remaining notes are on the crystal's structure and ground state.", "The magnetic order is undecided, since the lowest states are too close to rank with confidence."]}, "run_times": {"this_property": ["r²SCAN single point with band energies, 3 runs (5 atoms, 1,176 k-points, spin-polarised): from 10 s (bands at 94 k-points) to 13 s (bands at 320 k-points) on 16 vCPUs (AMD EPYC), summing to 35 s.", "BoltzTraP2, band interpolation and Boltzmann transport, 2 runs (5 atoms, 12 bands): 12 s (94 irreducible k-points) and 16 s (214 irreducible k-points) on 4 vCPUs (AMD EPYC).", "Together these used 11 vCPU-minutes."]}}